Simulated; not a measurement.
{"formula": "NaSc3(H2PO3)6(HPO3)2", "space_group": "P-1", "property": "refractive index and optical absorption", "method": {"name": "r²SCAN by independent particles, moved to HSE06's gap, without excitons, local fields, phonons or spin–orbit coupling", "program": "dft", "known_error": "In our tests on 54 crystals with direct gaps over 1.2 eV, it missed the refractive index measured below the gap by 3% on average, while Abbe numbers were about a quarter too high, and absorption near the edge was often only half the measured."}, "notes": ["The onsets share the error of HSE06's gap. In our tests on 19 crystals other than halides to which it gave over 6 eV, HSE06 missed the measured gap, mostly an edge of absorption, by 0.65 eV on average, and was usually too narrow.", "The remaining notes are on the crystal's structure and ground state.", "The gap in r²SCAN is typically 20 to 30% too narrow, by our tests."], "values": {"refractive_index_at_long_wavelengths": 1.58, "electronic_permittivity": 2.5, "refractive_index_at_589_nm": 1.6, "refractive_index_at_589_nm_by_polarisation": {"at 7° from a": 1.57, "nearly perpendicular to the ab plane": 1.6, "at 9° from b": 1.62}, "birefringence_at_long_wavelengths": 0.044, "birefringence_at_589_nm": 0.046, "abbe_number": 64, "onset_of_direct_absorption_at_1_per_μm_eV": 7.27, "onset_above_band_gap_eV": 0.02, "onset_of_direct_absorption_at_10_per_μm_eV": 7.42, "direct_absorption_at_589_nm_per_μm": 0, "efficiency_of_an_ideal_solar_cell_0.5_μm_thick_by_direct_absorption_percent": 0.0}, "structure": {"cell": {"a": 7.393, "b": 9.638, "c": 9.579, "alpha": 115.37, "beta": 100.85, "gamma": 101.48}, "sites": [["Na", "1a", 0, 0, 0], ["Sc", "1g", 0, 0.5, 0.5], ["Sc", "2i", 0.4956, 0.7638, 0.2209], ["H", "2i", 0.0318, 0.4435, 0.8795], ["H", "2i", 0.0533, 0.9244, 0.3976], ["H", "2i", 0.1433, 0.2018, 0.3391], ["H", "2i", 0.2387, 0.2881, -0.011], ["H", "2i", 0.2689, 0.7881, 0.9396], ["H", "2i", 0.4773, 0.4068, 0.3123], ["H", "2i", 0.5033, 0.8596, 0.8011], ["P", "2i", 0.2045, 0.4747, 0.8424], ["P", "2i", 0.215, 1.0047, 0.3749], ["P", "2i", 0.2989, 0.4205, 0.2503], ["P", "2i", 0.3192, 0.8775, 0.772], ["O", "2i", 0.1319, 0.0872, 0.2759], ["O", "2i", 0.1541, 0.4582, 0.6741], ["O", "2i", 0.1736, 0.4027, 0.3532], ["O", "2i", 0.1893, 0.7362, 0.6114], ["O", "2i", 0.2017, 0.2674, 0.0747], ["O", "2i", 0.2477, 0.8777, 0.918], ["O", "2i", 0.2875, 0.8795, 0.2636], ["O", "2i", 0.2979, 0.3501, 0.8541], ["O", "2i", 0.3307, 0.6488, 0.9702], ["O", "2i", 0.3328, 0.5715, 0.2355], ["O", "2i", 0.3369, 0.0425, 0.7882], ["O", "2i", 0.3563, 0.1347, 0.5355]], "relaxed_in": "r²SCAN", "starting_structure": "a calculated one from the Materials Project"}, "ground_state": {"method": "r²SCAN", "program": "dft", "energy_above_hull_meV_per_atom": 0, "magnetic_order": "none"}, "notes_on_the_results": {"notes": ["Every transition is moved up by 1.50 eV, which makes the least direct gap 7.25 eV, as in HSE06. That is also its band gap, to within 0.02 eV.", "The transition across r²SCAN's least direct gap, at Γ, is forbidden or nearly so: its Kane energy 2|p|²/m is under 0.01 eV. The first transition at that point whose mean Kane energy is 1 eV or more lies 0.74 eV higher.", "Some polarisation reaches 1 per μm at 7.25 eV, and at 7.37 eV all of them do, a spread of 0.12 eV. The first polarisation lies at 45° from a and the last at 40° from c, 87° apart.", "Up to 14 eV, the mean ε₂, smoothed, has peaks of 1.9 at 8.1 eV, 3.1 at 10.9 eV and 2.4 at 13.5 eV."]}, "run_times": {"this_property": ["HSE06 single point with band energies (50 atoms, 12 k-points, bands at 8 k-points): 98 s on 16 vCPUs (AMD EPYC).", "r²SCAN single point with independent-particle optics, 2 runs (50 atoms, 36 k-points): 31 s (1 k-point for the optics, 108 empty bands) and 12 min (155 empty bands) on 16 vCPUs (AMD EPYC).", "Together these used 3.7 vCPU-hours."]}}